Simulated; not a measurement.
{"formula": "CaSO4·2H2O", "space_group": "C2/c", "property": "lattice thermal conductivity", "of": {"temperature_K": 300}, "method": {"name": "the phonons' Boltzmann equation with three-phonon, four-phonon and isotope scattering, and wave-like tunnelling between branches, on forces from r²SCAN+rVV10", "program": "The DFT code, phono3py 4.13 and FourPhonon 1.3, with our own scripts for the force constants", "known_error": "In our tests near 300 K, some in PBEsol, crystals that were too anharmonic for this method or had imaginary modes came out at 0.3 to 4 times the measured value."}, "notes": ["An element's sites are numbered in the order in which the structure lists them.", "Wavevectors q are in the reciprocal axes of the conventional cell. After ≡ comes the shortest equivalent one.", "The remaining notes are on the crystal's structure and ground state.", "The gap in r²SCAN+rVV10 is typically 20 to 30% too narrow, by our tests."], "caution": "Some of these results are doubtful; see the notes after them.", "values": {"conductivity_W_per_m_K": null}, "structure": {"cell": {"a": 6.224, "b": 15.019, "c": 5.647, "beta": 115.06}, "sites": [["Ca", "4e", 0, 0.1681, 0.25], ["H", "8f", 0.2366, 0.4133, 0.244], ["H", "8f", 0.2492, 0.0024, 0.5886], ["S", "4e", 0, 0.6731, 0.25], ["O", "8f", 0.0866, 0.2712, 0.5929], ["O", "8f", 0.2036, 0.3827, 0.9205], ["O", "8f", 0.2195, 0.0662, 0.5775]], "relaxed_in": "r²SCAN+rVV10", "starting_structure": "a measured one from the Crystallography Open Database"}, "ground_state": {"method": "r²SCAN+rVV10", "program": "dft", "energy_above_hull_meV_per_atom": 2, "magnetic_order": "none"}, "notes_on_the_results": {"notes": ["The conductivity isn't settled, since the calculation gives its phonons a mean width of 38.2% of their frequencies, counting none as over 100%, which is too wide for the method, whose limit is 8%. That width may be the method's error, since the crystal has stiff bonds, with phonons up to 3689 cm⁻¹, and where such bonds swing, as in a molecular ion, this method can overstate four-phonon scattering. Without four-phonon scattering, whose calculated rates are unsure once they are so high, the mean width would be 3.8%. The fitted force constants give no imaginary phonon.", "Much of the heat would pass by tunnelling between modes, which this method overestimates in a crystal of weakly bound layers, chains or molecules. The solution itself came to 1.62 W/(m K), as a mean over directions. That and the figures below may be far off, and count as no values. In our tests, crystals that were too anharmonic mostly came out at 0.4 to 0.9 times their measured conductivities, but CuI at 4 times. The force constants were fitted to the forces in 70 randomly displaced supercells, with Born charges found by perturbation theory with r²SCAN.", "By direction, the solution came to 1.30 W/(m K) along a, 1.88 along b and 1.68 along c. The lowest isn't settled, since much of it is tunnelling between modes, which this method overestimates across weakly bound layers or chains.", "The heat capacity is 2.38 MJ/(m³ K). In displacements as large as classical thermal motion's, the cubic forces are 16% of the harmonic ones. The strongest bonds set that figure, which says little of a loosely held atom. Over all the modes, most of which carry little heat, the phonons' widths are on average 38.2% of their frequencies, and would be 3.8% without four-phonon scattering. Four-phonon collisions make 67% of the scattering of those that carry the heat.", "Half of the heat is carried by phonons below 58 cm⁻¹, and nine tenths below 197, in a spectrum that reaches 3689 and whose widest gap runs from 1700 to 3508. Half is carried by free paths of over 3.0 nm, in modes that hold 0.89% of the heat capacity. Half is carried by phonons that are faster than 2.7 km/s, and half by those that live longer than 0.96 ps. These medians follow whichever modes still carry the heat, so more scattering can raise them.", "By frequency, in steps of 25 cm⁻¹ from zero, the shares of the heat are 9, 29, 28, 7, 4, 5, 4, 5, 3 and 2%, with 4% above 250. By branch, counted from the lowest at each wavevector, the first 6 carry 25, 30, 17, 1, 1 and 1%, and the other 66 together 24%.", "These are the 8 modes with the largest shares of the heat on this mesh of 294 wavevectors, each with its number of equivalent wavevectors, its frequency, speed and lifetime, and their joint share: branch 2 at q = (1/7, 0, 0), ×2, 25 cm⁻¹, 3.1 km/s, 8.9 ps, 4.6%; branch 3 at q = (1/7, 0, 0), ×2, 52 cm⁻¹, 6.2 km/s, 2.0 ps, 4.0%; branch 3 at q = (1/7, 1/3, 0), ×4, 59 cm⁻¹, 4.9 km/s, 1.6 ps, 3.3%; branch 2 at q = (1/7, 1/3, 0), ×4, 42 cm⁻¹, 3.6 km/s, 2.9 ps, 3.2%; branch 1 at q = (0, 0, 1/7), ×2, 25 cm⁻¹, 2.8 km/s, 7.1 ps, 3.2%; branch 2 at q = (0, 0, 1/7), ×2, 28 cm⁻¹, 2.9 km/s, 5.5 ps, 2.7%; branch 2 at q = (0, 1/3, 0), ×2, 20 cm⁻¹, 2.6 km/s, 7.0 ps, 2.1%; branch 3 at q = (0, 1/3, 0), ×2, 43 cm⁻¹, 5.7 km/s, 1.4 ps, 2.0%. The modes nearest Γ also stand for the longer waves that the mesh misses, so their shares, and those of the lowest frequencies, depend on the mesh. The four-phonon rates are sampled at random, so the lifetime and share of a mode that is scattered mostly that way can be far off.", "It would be 90% higher without four-phonon scattering, the same with one isotope of each element, and the same by relaxation times. Tunnelling between modes gives 75% of it, or 1.2 W/(m K), which is left out of the shares of the heat above. Our own correction for the longest sound waves, which phono3py's mesh samples poorly, gives 4% of the conductivity. In grains of 100 nm, whose walls scatter every phonon, it is 1.59 W/(m K), or 98% as much. That includes 1.2 W/(m K) of tunnelling, which was calculated again with the walls' scattering added to the modes' widths. Of the heat in those grains, tunnelling aside, half is carried below 59 cm⁻¹ and nine tenths below 200, and the lowest three branches carry 70%. Tunnelling isn't calculated again for the mean values without four-phonon scattering and with one isotope of each element, but is held at 1.2 W/(m K).", "By the fitted force constants, the lowest optical mode at Γ is 80 cm⁻¹, with 95% of its kinetic energy on O (39% on O1 and 35% on O3); and the lowest mode of the waves that double the cell, at the zone-boundary point q = (1, 0, 0) ≡ (0, 1, 0), is 36 cm⁻¹, moving the atoms mostly along a, with 55% of its kinetic energy on O (21% on O2 and 18% on O1), 25% on Ca and 20% on S. Under 40 cm⁻¹ the fit can be off by tens of cm⁻¹, and can hide a weak instability. A mode can be low because its atoms are heavy, so these shares needn't show which atom is held most loosely.", "At 300 K its phonons are strongly damped. Heat then also shifts their frequencies, which is left out, and can change the value by a third or more. The widths and the four-phonon share may be too high, and the conductivity too low, since the crystal has stiff bonds, with phonons up to 3689 cm⁻¹, and where such bonds swing, as in a molecular ion, this method can overstate four-phonon scattering. Hydrogen's zero-point motion is large, and its effect on the force constants is left out. In our test, r²SCAN gave LiH 1.5 times its measured conductivity, and NaH 3 times a pressed pellet's.", "A separate calculation of its harmonic spectrum, by frozen waves, found no imaginary mode at its own wavevectors.", "The remaining notes are on the crystal's structure and ground state.", "Learned potentials relaxed some other structures of this formula and put them higher, and DFT didn't calculate them, so one may still be lower."]}, "run_times": {"this_property": ["Drawing of randomly displaced supercells: 4 s on 4 vCPUs (AMD EPYC).", "r²SCAN+rVV10 single point, 74 runs: from 6 s (96 atoms, 4 k-points) to 16 s (72 atoms, 2×2×2 k-mesh) on 16 vCPUs, summing to 13 min.", "r²SCAN DFPT permittivity and Born charges with their ground state (24 atoms, 40 k-points, further k-points of its own for the field's response): 13 s on 16 vCPUs (AMD EPYC).", "phono3py and FourPhonon, phonon Boltzmann transport with three-phonon scattering and randomly sampled four-phonon processes, after a fit of force constants to given forces (24 atoms, 294 three-phonon q-points): 6.6 min on 16 vCPUs (AMD EPYC).", "Together these used 5.2 vCPU-hours."]}}